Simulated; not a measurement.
{"formula": "Zn2SnO4", "space_group": "Imma", "property": "barrier to an ion's migration", "of": {"ion": "Zn", "charge": 2, "mechanism": "vacancy", "path": "the easiest"}, "method": {"name": "r²SCAN in a supercell, on paths from nudged elastic bands in the learned potential PET-MAD", "program": "The DFT code, with UPET 0.3.1 and ASE 3.30 for the paths", "known_error": "For doubly charged ions in crystals without moments we have compared only four barriers with measurements, which plain r²SCAN missed by 0.1 to 0.3 eV, three of them too low."}, "notes": ["The barrier is the least energy, above the lowest form of one isolated vacancy, at which the hops that were found join into an endless path. The energy to make the vacancy, its binding to other defects, and zero-point motion are left out.", "The supercell has 56 atoms and repeats every 8.7 Å, with the crystal's lattice held. The vacancy is made by removing Zn²⁺, against a uniform background charge, so no polaron goes with it.", "The potential's own figures, the hops' lengths and the size corrections come from structures that the learned potential PET-MAD relaxed and DFT didn't. The potential was trained on r²SCAN, and has no notion of charge.", "Each energy has its own size correction, for the strain between the defect and its periodic copies, which the potential finds in a cell of 224 atoms. By a sum over point charges, the charge's interaction with its copies makes the barrier too high by about 0.5 eV divided by the static permittivity, which wasn't calculated.", "An element's sites are numbered in the order in which the structure lists them.", "The search follows a limited number of forms and hops, and can miss a lower path.", "Fixed settings of the search for hops, unless a run says otherwise: BFGS relaxes the defect's forms to 0.015 eV/Å or for 150 steps, whichever comes first. Each hop is first relaxed halfway along, in up to 5 of the roomiest ways past the atoms in between. Only hops that may bear on a barrier, and a few more, get a band, by one of those ways. Another way gets one only if its middle lies below that band's top, so a lower way can be missed. A band starts with 5 to 9 images between its ends, and has springs of 1 eV/Å² and the improved tangent. FIRE moves it to 0.3 eV/Å or for 25 steps, and then, with its top image climbing and looser limits for the others, to 0.04 eV/Å or for 80 steps. A band that passes a resting place is split there. A top image that hasn't settled is then moved on its own, by BFGS. A hop is given up if its ends relax to other places, if over 0.12 eV/Å is left on its top image, or if an atom jumps over 2.2 Å between images. In a larger cell BFGS relaxes each form and saddle to 0.01 eV/Å or for 110 steps, with a saddle kept from moving along its band. Any band still running 120 minutes into the search is stopped, and so is any relaxation at 180 minutes.", "Fixed settings of DFT's correction of a hop: it takes up to 10 quasi-Newton steps, which start from the potential's force constants and move no atom over 0.2 Å. They end once the next is predicted to change the energy by under 0.02 eV, or 0.06 after the last that is allowed, and that change is added. A saddle whose first forces reach 0.15 eV/Å (rms) is also tested by a step off it, if any step is left.", "The values leave out spin–orbit coupling.", "The remaining notes are on the crystal's structure and ground state.", "The gap of an oxide of Zn, Cd, In or tetravalent Sn in r²SCAN is often half the real one."], "caution": "The crystal's structure or ground state is in some doubt; see the notes after the results.", "structure": {"cell": {"a": 5.996, "b": 6.236, "c": 8.672}, "sites": [["Zn", "4c", 0.25, 0.25, 0.25], ["Zn", "4e", 0, 0.25, 0.641], ["Sn", "4a", 0, 0, 0], ["O", "8h", 0, 0.0168, 0.2348], ["O", "8i", 0.2332, 0.25, 0.0008]], "relaxed_in": "r²SCAN", "starting_structure": "a calculated one from the Materials Project"}, "values": {"barrier_eV": 0.19, "path_crosses_the_crystal": "along a", "hops_calculated_in_DFT": [{"between": "Zn1 and the split form on Zn1/Zn1", "length_Å": 1.69, "direction": "in the ac plane", "saddle_above_the_lowest_form_eV": 0.19}], "energy_above_the_lowest_form_eV": {"Zn1": 0.0, "the split form on Zn1/Zn1": 0.06}, "neighbours_of_the_moving_ion": {"at_the_limiting_saddle": "3 O at 1.87 to 1.95 Å", "nearest_other_atom_there": "O at 2.75 Å", "nearest_O_there_had_they_not_moved": "1.72 to 1.89 Å", "nearest_O_when_it_is_on_its_lattice_site": "6 at 2.09 to 2.16 Å"}, "size_correction_in_the_barrier_eV": -0.02, "by_the_learned_potential_alone": {"barrier_eV": 0.16, "energies_along_the_limiting_hop_without_size_correction_eV": [0.01, 0.05, 0.14, 0.19, 0.16, 0.07, 0.0], "limiting_hop_bows_by_Å": 0.0}}, "ground_state": {"method": "r²SCAN", "program": "dft", "energy_above_hull_meV_per_atom": 19, "magnetic_order": "none"}, "notes_on_the_results": {"notes": ["As the potential relaxes it, without DFT, the vacancy is lowest at Zn1. It is 0.01 eV higher when split, with one Zn between two empty sites, Zn1 and Zn1, that lie 3.00 Å apart (that Zn has 4 O at 1.88 to 2.07 Å); and 0.44 eV higher at Zn2.", "On the potential's vacancy and saddle, r²SCAN found forces of 0.29 eV/Å (rms). Relaxing them in r²SCAN moved atoms by up to 0.13 Å. That took 2 steps for the vacancy and 2 steps for the saddle.", "Of 13 candidate hops, the potential has a finished band for 9. With no correction for the cell's size, it has the limiting hop's top at 0.19 eV. The lowest hops that this calculation left to the potential are one from Zn2 to Zn2, of 3.54 Å in the ac plane, with its top at 1.01 eV; one from the split form on Zn1/Zn1 to Zn2, in which 2 atoms move, but not in step, by 3.71 and 1.69 Å, at 1.48 eV; one from Zn1 to Zn2, of 3.59 Å, at 1.56 eV. Those with no finished band include one from Zn1 to Zn1, of 5.34 Å along ⟨011⟩, whose roughly relaxed middle lies at 3.26 eV.", "By the potential alone, on structures that it relaxed and with its size corrections, joining hops into one network in the ac plane takes 1.3 eV more than its own easiest path.", "Joining hops into one network in all three directions takes 1.59 eV, by a calculation that rests partly on structures which only the potential relaxed.", "In the supercell the potential has 0.19 eV for the saddle that limits its own easiest path, and on the same structures, with no atom moved, a second potential, PET-OMat, has 0.21 eV.", "The remaining notes are on the crystal's structure and ground state.", "Learned potentials relaxed some other structures of this formula and put them higher, and DFT didn't calculate them, so one may still be lower."]}, "run_times": {"this_property": ["The learned potential PET-MAD, relaxations and nudged elastic bands for a vacancy's hops, then single points of the smaller cell in PET-OMat (55 atoms, at least 9 paths, minima and saddles relaxed again with 223 atoms): 10 min on 16 vCPUs (AMD EPYC).", "The learned potential PET-MAD, finite-difference Hessian to precondition DFT's steps, 3 runs (55 atoms): 44 to 45 s each on 4 vCPUs (Intel Xeon), summing to 2.2 min.", "r²SCAN single point, 10 runs (55 atoms, 1 k-point, charged cell): 13 to 16 s each on 4 vCPUs (AMD EPYC), summing to 2.5 min.", "Together these used 3.0 vCPU-hours."]}}